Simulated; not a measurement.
{"material": "amorphous Sb₂₇Ge₂₀Se₅₃", "nominal_atomic_percent": {"Ge": 20.0, "Sb": 27.0, "Se": 53.0}, "how_its_cells_were_made": "A learned potential (a NEP) cooled 6 melts of about 100 atoms (starting temperature 1200 K) at 0.7 K/ps, under 0.3 GPa, and another, PET-MAD, annealed them. VASP, in r²SCAN+rVV10 without spin, then relaxed each glass's atoms and volume at 0 K. The melts were cooled under a load, which was chosen to bring six trial glasses near their measured densities. So fast a quench leaves more disorder than a real glass has, and the composition may really crystallise or unmix.", "cell": "Number 3 of 6. One cell's values scatter about the glass's.", "atoms_in_the_cell": {"Ge": 20, "Sb": 26, "Se": 52}, "structure": {"method": "A learned potential's quench, last relaxed in r²SCAN+rVV10 by our DFT code.", "cubic_cell_side_angstrom": 14.344, "positions_angstrom": {"Ge": [[2.62, 6.41, 10.16], [0.32, 5.84, 3.58], [0.09, 1.09, 13.82], [4.72, 2.47, 8.02], [6.99, 10.21, 10.32], [6.82, 0.96, 2.43], [9.47, 7.14, 10.29], [8.17, 11.89, 4.0], [3.63, 2.49, 3.1], [13.66, 0.74, 6.05], [4.15, 5.6, 2.02], [9.73, 5.28, 4.71], [0.55, 9.43, 2.94], [7.35, 0.05, 0.19], [13.52, 7.12, 10.52], [10.42, 13.49, 2.15], [3.43, 11.12, 9.65], [7.31, 0.3, 9.39], [1.78, 6.2, 1.59], [0.9, 0.32, 10.88]], "Sb": [[6.19, 9.12, 5.42], [1.53, 7.71, 6.68], [3.66, 8.25, 4.33], [13.94, 5.8, 8.29], [9.9, 5.61, 8.13], [4.97, 4.48, 4.35], [11.19, 1.93, 8.43], [2.45, 10.86, 4.07], [1.29, 1.0, 2.94], [9.59, 3.09, 11.61], [7.37, 10.39, 14.0], [9.35, 12.91, 9.01], [13.17, 5.94, 13.01], [5.83, 4.23, 10.72], [12.34, 8.27, 0.33], [12.52, 4.17, 3.22], [7.1, 3.62, 2.58], [0.47, 11.91, 0.28], [0.14, 12.41, 8.26], [3.7, 13.84, 6.55], [1.41, 4.73, 13.69], [5.59, 9.07, 1.68], [9.35, 5.62, 0.5], [5.35, 0.03, 11.29], [11.75, 11.66, 5.39], [11.65, 8.98, 10.4]], "Se": [[1.69, 5.24, 5.45], [11.6, 3.98, 10.08], [8.21, 2.56, 9.35], [2.08, 14.31, 13.2], [4.15, 3.4, 0.87], [1.53, 4.44, 9.59], [3.05, 13.56, 9.04], [5.88, 11.56, 4.41], [0.33, 2.95, 0.99], [4.71, 0.34, 3.26], [13.84, 1.75, 8.18], [9.85, 7.94, 13.9], [5.42, 4.69, 8.13], [5.6, 6.75, 0.51], [13.23, 10.9, 2.14], [11.44, 14.28, 5.78], [3.56, 7.57, 8.32], [1.41, 8.45, 0.92], [9.27, 11.09, 5.95], [2.93, 2.01, 6.58], [13.31, 13.96, 0.95], [1.24, 7.87, 11.51], [5.77, 11.36, 8.64], [13.41, 1.87, 11.94], [8.35, 6.58, 6.06], [5.9, 12.56, 14.25], [1.92, 10.59, 7.67], [7.72, 8.29, 9.14], [5.7, 9.51, 12.17], [8.77, 11.58, 11.19], [0.01, 2.55, 4.62], [7.45, 8.29, 3.3], [6.22, 0.76, 7.21], [10.68, 6.36, 2.77], [12.46, 10.04, 12.87], [11.4, 4.23, 13.93], [0.97, 13.57, 5.22], [4.34, 6.08, 11.75], [14.31, 12.3, 10.79], [4.02, 2.13, 10.34], [8.98, 3.1, 4.31], [8.51, 14.3, 3.9], [6.62, 1.67, 12.91], [8.37, 5.46, 11.86], [10.96, 0.14, 10.33], [13.59, 7.89, 4.19], [9.68, 0.01, 14.3], [11.82, 4.66, 5.71], [9.29, 11.21, 2.07], [11.55, 7.57, 7.79], [12.35, 10.89, 7.79], [2.7, 12.01, 1.72]]}}, "density": {"method": "The volume that VASP's r²SCAN+rVV10 gave after the learned potential's quench.", "known_error": "It was about 4% under the measured density in 32 chalcogenide glasses and films.", "g_per_cm3": 4.91}, "thermal_conductivity": {"method": "Calculated by the harmonic theory of Allen and Feldman, in r²SCAN+rVV10 without spin, by our plane-wave PAW DFT code. That relaxed the cell's atoms again at its volume, to 0.003 eV/Å, and found its force constants by perturbation theory, at 300 eV and Γ. They were interpolated to 4×4×4 wavevectors, with the long-ranged forces of the Born charges. A mode's diffusivity sums its couplings to the others by the heat flux, and we gave that sum's delta function a Gaussian's standard deviation of 0.37 meV, which is four spacings of the lower half of the modes. The modes have Bose–Einstein statistics, and the structure is frozen at every temperature. Anharmonicity, the long free paths of sound waves, any electrons' heat and a film's interfaces are left out.", "known_error": "It usually reads low, and it failed its check on changes. For about 35 chalcogenide glasses and films at room temperature, it gave a median of about 0.75 of the measured value, and 0.6 to 1.15 for eight in ten. Most bulk selenides read about 0.7, as did Ge₂Sb₂Te₅, the best-measured film, while one laboratory's films and two Te-rich glasses mostly read high. It followed the changes among bulk Ge–Ga–Se glasses, but among like tellurides it did worse than assuming none. Other temperatures are unchecked, and many such glasses soften or crystallise below 600 K.", "at_300_k_w_per_m_k": 0.159, "along_x_y_and_z_at_300_k_w_per_m_k": [0.158, 0.157, 0.161], "by_temperature_w_per_m_k": {"100 K": 0.144, "150 K": 0.153, "200 K": 0.156, "250 K": 0.158, "300 K": 0.159, "400 K": 0.16, "500 K": 0.16, "600 K": 0.16}}, "dielectric_response": {"method": "Perturbation theory in r²SCAN+rVV10 by our DFT code, on one shifted k-point, with the ions' part from the harmonic modes at Γ. One soft mode can dominate that part in a cell.", "known_error": "These weren't checked against measurements, and defect levels in a quenched cell's gap can inflate them. In 99 chalcogenide cells the electronic constant was a median 6% above that of a method in VASP, and the static one 9%. In this cell, the program warned that the k-points may be too few for this response.", "electronic_dielectric_constant": 11.8, "static_dielectric_constant": 28.3, "mean_born_charges_e": {"Ge": 2.15, "Sb": 2.15, "Se": -1.9}}, "run_times": ["r²SCAN+rVV10 relaxation, perturbation theory with a field and Allen–Feldman sums in our DFT code (98 atoms): 1,060 s on 16 vCPUs (AMD EPYC)."]}